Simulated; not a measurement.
{"formula": "Sc4Ti3O12", "space_group": "P-1", "property": "band gap", "method": {"name": "HSE06, without phonons or spin–orbit coupling, but for the values that name the coupling", "program": "dft"}, "notes": ["Coordinates of k are in the reciprocal axes of the conventional cell."], "values": {"band_gap_eV": 4.53, "gap_type": "direct", "valence_top_at": "Γ", "conduction_bottom_at": "Γ", "least_direct_gap_eV": 4.53, "band_gap_with_spin_orbit_eV": 4.53}, "structure": {"cell": {"a": 5.874, "b": 6.027, "c": 12.067, "alpha": 99.55, "beta": 99.97, "gamma": 98.63}, "sites": [["Sc", "2i", 0.1133, 0.1363, 0.407], ["Sc", "2i", 0.1988, 0.3867, 0.683], ["Sc", "2i", 0.198, 0.3831, 0.1837], ["Sc", "2i", 0.3672, 0.6934, 0.9474], ["Ti", "2i", 0.1043, 0.1551, 0.9134], ["Ti", "2i", 0.3445, 0.6606, 0.4441], ["Ti", "2i", 0.492, 0.9877, 0.7395], ["O", "2i", 0.0694, 0.8259, 0.9634], ["O", "2i", 0.0828, 0.4086, 0.8403], ["O", "2i", 0.0824, 0.4205, 0.3406], ["O", "2i", 0.096, 0.8165, 0.4595], ["O", "2i", 0.1727, 0.0262, 0.2018], ["O", "2i", 0.1929, 0.0469, 0.6945], ["O", "2i", 0.3149, 0.4255, 0.0393], ["O", "2i", 0.3227, 0.4254, 0.5363], ["O", "2i", 0.4122, 0.0883, 0.9048], ["O", "2i", 0.4119, 0.6924, 0.2939], ["O", "2i", 0.4292, 0.6889, 0.7777], ["O", "2i", 0.4713, 0.1255, 0.4103]], "relaxed_in": "r²SCAN", "starting_structure": "a calculated one from the Materials Project"}, "ground_state": {"method": "r²SCAN", "program": "dft", "energy_above_hull_meV_per_atom": 11, "band_gap_eV": 3.28, "magnetic_order": "none"}, "notes_on_the_results": {"notes": ["The valence bands are as high at a point near k = (0.32, −0.48, 0.38), to within 0.01 eV.", "The conduction bands are as low at the zone-boundary point k = (0, 0, 0.5), to within 0.01 eV.", "Spin–orbit coupling doesn't change the gap in r²SCAN on this structure, and so is taken not to change HSE06's."], "on_the_method": {"known_error": "In our tests on 35 oxides of early transition metals to which it gave over 4 eV, HSE06's gap was always wider than the measured one, mostly an edge of absorption, by 1.0 eV on average."}}, "run_times": {"this_property": ["HSE06 single point with band energies (38 atoms, 18 k-points, bands at 8 k-points): 64 s on 16 vCPUs (AMD EPYC).", "r²SCAN+SOC single point with band energies (38 atoms, 24 k-points, with a search for the band edges over many further k-points): 48 s on 16 vCPUs (AMD EPYC).", "Together these used 30 vCPU-minutes.", "Of these, the runs added for a study of the band edges with spin–orbit coupling (methods run: r²SCAN+SOC) used 13 vCPU-minutes.", "A calculation may also rest on runs that weren't added for it."]}}